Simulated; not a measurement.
{"formula": "AgBiSBr2", "space_group": "Cmcm", "property": "effective masses", "method": {"name": "r²SCAN+rVV10 without spin–orbit coupling or phonons, as the bare bands' conductivity masses, averaged over each edge's carriers at 300 K", "program": "The DFT code and BoltzTraP2 26.3.1", "known_error": "Without spin–orbit coupling, masses in compounds of Tl, Pb, Bi, Po or At can be far off, and in our tests on two lead chalcogenides were about four times the measured ones or more."}, "notes": ["A carrier's mass is the harmonic mean over directions.", "The distance to the next band is the least at one k-point, among the states within 0.1 eV of the edge.", "Spin–orbit coupling on its heavy atoms can change the masses markedly.", "Coordinates of k are in the reciprocal axes of the conventional cell.", "The remaining notes are on the crystal's structure and ground state.", "The ground state's two gaps alone don't show whether spin–orbit coupling has inverted the bands.", "r²SCAN+rVV10 puts Cu's and Ag's filled d levels too high, so such a compound's gap is typically 1 to 2 eV too narrow, and can close.", "With spin–orbit coupling a gap in r²SCAN+rVV10 is usually too narrow, unless the bands are inverted, so it needn't be nearer the real one than the gap without."], "values": {"electron_mass_mₑ": 0.33, "electron_masses_by_direction_mₑ": {"along a": 0.18, "along c": 0.32, "along b": 3.1}, "electron_density_of_states_mass_mₑ": 0.6, "effective_density_of_conduction_states_at_300_K_per_cm3": 1.2e+19, "conduction_bottom_at": "zone-boundary point k = (0, 1, 0)", "distance_to_the_next_conduction_band_eV": 0.86, "hole_mass_mₑ": 0.82, "hole_masses_by_direction_mₑ": {"along b": 0.58, "along c": 0.65, "along a": 2.6}, "hole_density_of_states_mass_mₑ": 0.98, "effective_density_of_valence_states_at_300_K_per_cm3": 2.4e+19, "valence_top_at": "zone-boundary point k = (0, 1, 0)", "distance_to_the_next_valence_band_eV": 0.57}, "structure": {"cell": {"a": 4.048, "b": 13.956, "c": 9.139}, "sites": [["Ag", "4a", 0, 0, 0], ["Bi", "4c", 0, 0.2979, 0.25], ["S", "4c", 0, 0.923, 0.25], ["Br", "8f", 0, 0.3492, 0.5641]], "relaxed_in": "r²SCAN+rVV10", "starting_structure": "a calculated one, made by putting other elements into a structure from the Materials Project or the Crystallography Open Database and relaxing it with the learned potential PET-OMat"}, "ground_state": {"method": "r²SCAN+rVV10", "program": "dft", "energy_above_hull_meV_per_atom": 0, "magnetic_order": "none"}, "run_times": {"this_property": ["r²SCAN+rVV10 single point with band energies, 6 runs (10 atoms, 96 k-points): from 6 s (bands at 52 k-points) to 13 s (bands at 320 k-points) on 16 vCPUs, summing to 62 s.", "BoltzTraP2, band interpolation and Boltzmann transport (10 atoms, 3 bands, 592 irreducible k-points): 29 s on 4 vCPUs (AMD EPYC).", "Together these used 18 vCPU-minutes."]}}